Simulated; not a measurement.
{"formula": "Bi4Sb2S9", "space_group": "C2/c", "property": "electric field gradients and quadrupole couplings", "method": {"name": "r²SCAN+rVV10", "program": "dft", "known_error": "In our tests on 74 crystals, 83 quadrupole couplings of various elements lay typically 10% from the measured ones, and within 25% four times in five, though small ones can be far off."}, "notes": ["The gradients are for atoms at rest. Vzz is the tensor's principal value of largest size. A coupling is the size of eQVzz/h, for the isotope's tabulated quadrupole moment Q (Stone, IAEA, INDC(NDS)-0833, 2021, and for Bi arXiv:2503.19488). A site's number counts its element's sites in the structure's order. The gradients are calculated with harder PAW data than usual, which can change the gradients at elements other than Bi by about a tenth.", "Spin–orbit coupling is left out, which can move the gradients at and beside Bi and Sb. In our tests it moved some heavy elements' by next to nothing, and Bi's in Bi₂Se₃ by over half.", "The remaining notes are on the crystal's structure and ground state.", "Without spin–orbit coupling, the gap in r²SCAN+rVV10 of a compound of Pb, Bi or Po can be far wider than the real one, as it is in PbTe and Bi₂Te₃.", "With spin–orbit coupling a gap in r²SCAN+rVV10 is usually too narrow, so it needn't be nearer the real one than the gap without."], "caution": "The crystal's structure or ground state is in some doubt; see the notes after the results.", "values": {"sites": {"Bi1": {"Vzz_1e21_V_per_m2": -22.1, "asymmetry": 0.46, "Vzz_axis": "at 43° to its shortest bond (to S)", "isotope": "209Bi", "quadrupole_coupling_size_MHz": 225, "highest_NQR_line_MHz": 36.9}, "Bi2": {"Vzz_1e21_V_per_m2": -18.5, "asymmetry": 0.46, "Vzz_axis": "at 56° to its shortest bond (to S)", "isotope": "209Bi", "quadrupole_coupling_size_MHz": 188, "highest_NQR_line_MHz": 30.8}, "Sb": {"Vzz_1e21_V_per_m2": -18.8, "asymmetry": 0.3, "isotope": "121Sb", "quadrupole_coupling_size_MHz": 246, "highest_NQR_line_MHz": 72.6}, "S1": {"Vzz_1e21_V_per_m2": -9.8, "asymmetry": 0.04, "isotope": "33S", "quadrupole_coupling_size_MHz": 16.5, "highest_NQR_line_MHz": 8.23}, "S2": {"Vzz_1e21_V_per_m2": -8.26, "asymmetry": 0.4, "isotope": "33S", "quadrupole_coupling_size_MHz": 13.9, "highest_NQR_line_MHz": 7.11}, "S3": {"Vzz_1e21_V_per_m2": -10.5, "asymmetry": 0.45, "isotope": "33S", "quadrupole_coupling_size_MHz": 17.7, "highest_NQR_line_MHz": 9.13}, "S4": {"Vzz_1e21_V_per_m2": -9.02, "asymmetry": 0.07, "isotope": "33S", "quadrupole_coupling_size_MHz": 15.1, "highest_NQR_line_MHz": 7.58}, "S5": {"Vzz_1e21_V_per_m2": -10.0, "asymmetry": 0.48, "isotope": "33S", "quadrupole_coupling_size_MHz": 16.8, "highest_NQR_line_MHz": 8.73}}}, "structure": {"cell": {"a": 11.401, "b": 7.698, "c": 18.958, "beta": 88.01}, "sites": [["Bi", "8f", 0.166, 0.0097, 0.4803], ["Bi", "8f", 0.163, 0.0125, 0.6793], ["Sb", "8f", 0.0095, 0.5002, 0.8457], ["S", "4e", 0, 0.7368, 0.25], ["S", "8f", 0.0174, 0.1599, 0.0731], ["S", "8f", 0.1506, 0.3332, 0.2657], ["S", "8f", 0.1582, 0.2522, 0.5791], ["S", "8f", 0.1767, 0.3496, 0.9035]], "relaxed_in": "r²SCAN+rVV10", "starting_structure": "a calculated one from the Alexandria database"}, "ground_state": {"method": "r²SCAN+rVV10", "program": "dft", "energy_above_hull_meV_per_atom": 75, "magnetic_order": "none"}, "notes_on_the_results": {"notes": ["By Löwdin's projections, Bi1's p orbital along the axis of Vzz holds 0.77 electrons, and the two across it 0.70 each on average; Bi2's p orbital along the axis of Vzz holds 0.77 electrons, and the two across it 0.70 each on average. These counts move charge from anions to cations, so they compare only between sites with like neighbours, and to about 0.03 electron. In our tests an imbalance of under 0.2 electron followed the gradient poorly.", "The remaining notes are on the crystal's structure and ground state.", "The ground state's band edges weren't searched for again with spin–orbit coupling, so its gap with that may be too wide."]}, "run_times": {"this_property": ["r²SCAN+rVV10 single point with electric field gradients (30 atoms, 48 k-points, 800 eV cutoff): 49 s on 16 vCPUs (AMD EPYC).", "r²SCAN+rVV10 single point (30 atoms, 48 k-points): 27 s on 16 vCPUs (AMD EPYC).", "Together these used 20 vCPU-minutes."]}}